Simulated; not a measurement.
{"formula": "Y5Cu2Bi", "space_group": "I4/mcm", "property": "orbital make-up of the electronic states", "method": {"name": "r²SCAN, with Löwdin's projections of the states", "program": "our DFT code", "known_error": "In our tests on 61 crystals, our DFT code and VASP agreed within 0.05 eV on a centre and 1 point on a share nine times in ten, but another choice of orbitals often changes a share by 10 to 60% of itself, and typically moves a centre by 0.1 eV, or by 0.3 for an early metal's d and 0.7 for a metal's p."}, "notes": ["Our DFT code projects the states on free atoms' orbitals, made orthogonal by Löwdin's method, and our own script averages over energy, so counts and shares are approximate.", "A shell's centre is the mean energy of the middle 80% of its filled states, over all its element's atoms, and its marks are the means around their 10% and 90% points. Its count includes its share of the bonds, so a formally empty shell has one too.", "Energies are from the Fermi level, and states are counted down to −12 eV, or −17 for Y 4d, Bi 6s and Bi 6p. A shell may have gaps between its marks, so its centre is a mean and needn't be a level. Weight in a distant band can pull a mark far out, and the centre too.", "Densities of states are of both spins, and are converged to about 5%, except beside narrow peaks and in dips. Those at the Fermi level are averaged over about 0.1 eV, so beside a steep edge they take in its tail.", "The rest of the states lies in shells that aren't named, such as most elements' outer s, or in no orbital, as between the atoms. Most metals' empty p shells aren't projected on, so their neighbours' counts and shares take in part of that weight.", "The d shell of Y is wide enough to take in part of the neighbours' states, so its weight in the filled states and at the Fermi level can be too high.", "These states are calculated without spin–orbit coupling, which would split Bi 6p."], "structure": {"cell": {"a": 7.967, "c": 13.043}, "sites": [["Y", "4c", 0, 0, 0], ["Y", "16l", 0.154, 0.654, 0.1388], ["Cu", "8h", 0.3684, 0.8684, 0], ["Bi", "4a", 0, 0, 0.25]], "relaxed_in": "r²SCAN", "starting_structure": "a calculated one from the Alexandria database"}, "values": {"filled_shells": {"Y 4d": {"electrons_per_atom": 2.1, "centre_eV": -1.52, "lower_mark_eV": -3.8, "upper_mark_eV": -0.2}, "Cu 3d": {"electrons_per_atom": 9.7, "centre_eV": -3.17, "lower_mark_eV": -3.5, "upper_mark_eV": -2.8}, "Bi 6s": {"electrons_per_atom": 1.6, "centre_eV": -11.36, "lower_mark_eV": -11.5, "upper_mark_eV": -10.1}, "Bi 6p": {"electrons_per_atom": 3.8, "centre_eV": -3.01, "lower_mark_eV": -4.1, "upper_mark_eV": -1.4}}, "states_at_the_fermi_level_per_eV_per_atom": 0.95, "mean_states_per_eV_per_atom_in_ranges_from_the_fermi_level": {"−1.5 to 0 eV": 0.78, "−0.3 to 0 eV": 1.01, "0 to 0.3 eV": 0.64, "0 to 1.5 eV": 1.02}, "shares_at_the_fermi_level_percent": {"Y 4d": 74, "Cu 3d": 3, "Bi 6p": 2, "the rest": 21}, "states_at_the_fermi_level_per_eV_per_atom_of_its_element": {"Y 4d": 1.12, "Cu 3d": 0.1, "Bi 6s": 0.014, "Bi 6p": 0.17}}, "ground_state": {"method": "r²SCAN", "program": "our DFT code", "energy_above_hull_meV_per_atom": 2, "magnetic_order": "none"}, "notes_on_the_results": {"notes": ["Within 1.5 eV of the Fermi level the density of states, per eV and atom and averaged over about 0.1 eV, is highest (1.61) at +0.75 eV. It stays above half of that from +0.43 to +1.48 eV. Within 1.5 eV of the Fermi level it is lowest (0.43) at the lower end of that range."]}, "run_times": {"this_property": ["Our DFT code, r²SCAN single point with density of states (16 atoms, 6×6×6 k-mesh, 10×10×10 k-mesh for the density of states): 51 s on 16 vCPUs (AMD EPYC)."]}}